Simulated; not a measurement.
{"formula": "MgCdTe2", "space_group": "P3m1", "property": "Seebeck coefficient against doping and temperature", "of": {"carriers": "electrons"}, "method": {"name": "Boltzmann equation at a constant relaxation time, on r²SCAN's bands with spin–orbit coupling and without rVV10", "program": "The DFT code and BoltzTraP2 26.3.1"}, "notes": ["BoltzTraP2 interpolated the bands from 96 k-points that symmetry leaves distinct, and misses further points near the edges by about 1 meV.", "Each mass is that of one parabolic band with as many electrons and the same conductivity or Seebeck coefficient.", "The values without an axis are for grains of all orientations side by side.", "While one sign of carrier conducts, the coefficient depends on how the relaxation time changes with energy, and not on its length. The second set of values has scattering in proportion to the density of states, which in doped crystals missed measurements by more, nearly always falling short, and sometimes had the wrong sign.", "Doping only moves the Fermi level in the static crystal's bands, which is crude at 10²¹ per cm³. Phonon drag and polarons are left out, and whether the crystal can be so doped or so heated isn't calculated.", "The remaining notes are on the crystal's structure and ground state.", "The gap in r²SCAN+rVV10 is typically 20 to 30% too narrow, by our tests.", "With spin–orbit coupling a gap in r²SCAN+rVV10 is usually too narrow, so it needn't be nearer the real one than the gap without."], "caution": "Some of these results are doubtful; see the notes after them.", "values": {"net_doping_per_cm3": [1e+18, 1e+19, 1e+20, 1e+21], "seebeck_coefficient_microvolt_per_K": {"300 K": [-252, -93, -25, null], "600 K": [-342, -161, -51, null], "900 K": [-399, -211, -80, null]}, "seebeck_coefficient_with_scattering_by_density_of_states_microvolt_per_K": {"300 K": [-204, -57, -5, null], "600 K": [-286, -110, -12, null], "900 K": [-337, -151, -21, null]}, "seebeck_coefficient_by_axis_microvolt_per_K": {"a": {"300 K": [-253, -93, -26, null], "600 K": [-343, -162, -52, null], "900 K": [-401, -213, -83, null]}, "c": {"300 K": [-250, -91, -23, null], "600 K": [-339, -158, -47, null], "900 K": [-395, -206, -73, null]}}, "conductivity_over_relaxation_time_1e18_per_ohm_m_s": {"300 K": [0.18, 1.7, 12, null], "600 K": [0.17, 1.6, 12, null], "900 K": [0.15, 1.5, 11, null]}, "conductivity_over_relaxation_time_by_axis_1e18_per_ohm_m_s": {"a": {"300 K": [0.19, 1.8, 13, null], "600 K": [0.18, 1.7, 13, null], "900 K": [0.17, 1.6, 12, null]}, "c": {"300 K": [0.16, 1.4, 9.4, null], "600 K": [0.14, 1.3, 9.1, null], "900 K": [0.13, 1.2, 8.7, null]}}, "undoped_seebeck_coefficient_microvolt_per_K": {"900 K": -627}, "undoped_seebeck_coefficient_with_scattering_by_density_of_states_microvolt_per_K": {"900 K": -917}, "undoped_seebeck_coefficient_by_axis_microvolt_per_K": {"a": {"900 K": -589}, "c": {"900 K": -734}}, "undoped_conductivity_over_relaxation_time_1e18_per_ohm_m_s": {"900 K": 0.00015}, "undoped_conductivity_over_relaxation_time_by_axis_1e18_per_ohm_m_s": {"a": {"900 K": 0.00017}, "c": {"900 K": 0.00012}}, "undoped_carriers_of_each_sign_per_cm3": {"900 K": 830000000000000.0}, "fermi_level_above_the_conduction_band_bottom_eV": {"300 K": [0.0, 0.1, 0.41, null], "600 K": [-0.07, 0.08, 0.4, null], "900 K": [-0.16, 0.04, 0.39, null]}, "conductivity_mass_in_electron_masses": {"300 K": [0.16, 0.17, 0.24, null], "600 K": [0.17, 0.18, 0.24, null], "900 K": [0.18, 0.19, 0.25, null]}, "seebeck_mass_in_electron_masses": {"300 K": [0.15, 0.15, 0.18, null], "600 K": [0.15, 0.16, 0.18, null], "900 K": [0.16, 0.16, 0.2, null]}, "highest_power_factor_over_relaxation_time_1e10_W_per_m_K2_s": {"300 K": 1.5, "600 K": 4.1, "900 K": 7.9}, "doping_at_that_power_factor_per_cm3": {"300 K": 5e+18, "600 K": 1e+19, "900 K": 2e+20}, "seebeck_coefficient_at_that_power_factor_microvolt_per_K": {"300 K": -135, "600 K": -136, "900 K": -70}, "with_a_coefficient_of_at_least_100_microvolt_per_K": {"highest_power_factor_over_relaxation_time_1e10_W_per_m_K2_s": {"900 K": 7.5}, "doping_at_that_power_factor_per_cm3": {"900 K": 3e+19}, "seebeck_coefficient_at_that_power_factor_microvolt_per_K": {"900 K": -133}}, "gap_of_these_bands_eV": 1.64}, "structure": {"cell": {"a": 4.584, "c": 7.483}, "sites": [["Mg", "1a", 0, 0, 0], ["Cd", "1b", "1/3", "2/3", 0.4951], ["Te", "1a", 0, 0, 0.6266], ["Te", "1b", "1/3", "2/3", 0.1175]], "relaxed_in": "r²SCAN+rVV10", "starting_structure": "a calculated one from the Alexandria database"}, "ground_state": {"method": "r²SCAN+rVV10", "program": "dft", "energy_above_hull_meV_per_atom": 4, "magnetic_order": "none"}, "notes_on_the_results": {"notes": ["The bands have a gap of 1.64 eV, against a gap of 1.89 eV without spin–orbit coupling.", "Within 0.3 eV of their bottom, the conduction bands have minima at Γ (one valley).", "The undoped values hang on the gap, and the coefficient above all on the assumption that electrons and holes have the same relaxation time. At 900 K they hold only for a perfect crystal, since a real one's defects can outnumber so few carriers. At 900 K the coefficient can be tens of μV/K off, since the sums count no state over 18 kT from the Fermi level. At 300 and 600 K the gap is too wide for the sums to give them.", "A null Seebeck coefficient at one doping is where the Fermi level would lie over 0.5 eV beyond the gap, which wasn't calculated.", "The highest power factor is sought among the dopings of 10¹⁷ to 10²¹ per cm³ that give the coefficient the carriers' own sign, and leave the Fermi level within 0.5 eV of the gap. At 900 K it is still rising at one of those limits. At 900 K its coefficient is under 100 μV/K in size, so the carriers' own conduction of heat would leave a poor thermoelectric."], "on_the_method": {"known_error": "In our only tests with gaps over 1 eV in r²SCAN, on three oxides and TiCoSb, whose gaps reach 2.2 eV, it fell short of all 14 measured coefficients, typically by a third."}}, "run_times": {"this_property": ["r²SCAN single point, 2 runs (4 atoms): 5 s (75 k-points) and 7 s (320 k-points) on 4 vCPUs (AMD EPYC).", "r²SCAN single point with band energies, 2 runs (4 atoms, 75 k-points): 5 s (bands at 7 k-points) and 9 s (bands at 68 k-points) on 4 vCPUs (AMD EPYC).", "r²SCAN+SOC single point with band energies, 4 runs (4 atoms, 75 k-points): from 11 s (bands at 9 k-points) to 26 s (bands at 47 k-points) on 4 vCPUs (AMD EPYC), summing to 72 s.", "BoltzTraP2, band interpolation and Boltzmann transport (4 atoms, 12 bands, 96 irreducible k-points): 14 s on 4 vCPUs (Intel Xeon).", "BoltzTraP2, band interpolation and search for valleys (4 atoms, 12 bands, 96 irreducible k-points): 11 s on 4 vCPUs (Intel Xeon).", "Together these used 8.2 vCPU-minutes."]}}